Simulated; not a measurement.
{"formula": "SrTcBr6", "space_group": "C2/m", "property": "orbital make-up of the electronic states", "method": {"name": "r²SCAN+rVV10, with Löwdin's projections of the states", "program": "our DFT code", "known_error": "In our tests on 61 crystals, our DFT code and VASP agreed within 0.05 eV on a centre and 1 point on a share nine times in ten, but another choice of orbitals often changes a share by 10 to 60% of itself, and typically moves a centre by 0.1 eV, or by 0.3 for an early metal's d and 0.7 for a metal's p."}, "notes": ["Our DFT code projects the states on free atoms' orbitals, made orthogonal by Löwdin's method, and our own script averages over energy, so counts and shares are approximate.", "A shell's centre is the mean energy of the middle 80% of its filled states, over all its element's atoms, and its marks are the means around their 10% and 90% points. Its count includes its share of the bonds, so a formally empty shell has one too.", "Energies are from the valence-band top, and states are counted down to −12 eV, or −17 for Br 4p. A shell may have gaps between its marks, so its centre is a mean and needn't be a level. Weight in a distant band can pull a mark far out, and the centre too.", "The shares of the highest filled and the lowest empty state are means over any states that are degenerate with them. Those within 0.3 eV can differ, since a flatter band nearby can outweigh that state.", "The rest of the states lies in shells that aren't named, such as most elements' outer s, or in no orbital, as between the atoms. Most metals' empty p shells aren't projected on, so their neighbours' counts and shares take in part of that weight.", "The empty d shell of Sr is projected on for the shares, and not for the counts.", "The d shell of Sr is wide enough to take in part of the neighbours' states, so its weight in the filled states can be too high.", "These states are calculated without spin–orbit coupling, which would split Br 4p.", "The remaining notes are on the crystal's structure and ground state.", "Without a U, the gap in r²SCAN+rVV10 of a compound with moments on an open d shell can be several times too narrow.", "r²SCAN+rVV10 can choose the wrong magnetic order, or give one to a crystal that really has none."], "structure": {"cell": {"a": 7.127, "b": 11.078, "c": 6.644, "beta": 105.92}, "sites": [["Sr", "2a", 0, 0, 0], ["Tc", "2d", 0, 0.5, 0.5], ["Br", "4i", 0.2455, 0, 0.6934], ["Br", "8j", 0.1837, 0.3356, 0.738]], "relaxed_in": "r²SCAN+rVV10", "starting_structure": "a calculated one from the Alexandria database"}, "values": {"filled_shells": {"Tc 4d": {"electrons_per_atom": 5.3, "centre_eV": -2.84, "lower_mark_eV": -4.0, "upper_mark_eV": -0.4}, "Br 4p": {"electrons_per_atom": 5.4, "centre_eV": -1.83, "lower_mark_eV": -3.7, "upper_mark_eV": -0.4}}, "shares_within_0.3_eV_of_the_valence_band_top_percent": {"Br 4p": 79, "Tc 4d": 19, "Sr 4d": 1, "the rest": 1}, "shares_within_0.3_eV_of_the_conduction_band_bottom_percent": {"Tc 4d": 76, "Br 4p": 20, "Sr 4d": 1, "the rest": 2}, "shares_of_the_highest_filled_state_percent": {"Br 4p": 82, "Tc 4d": 17}, "shares_of_the_lowest_empty_state_percent": {"Tc 4d": 76, "Br 4p": 17, "Sr 4d": 2, "the rest": 5}}, "ground_state": {"method": "r²SCAN+rVV10", "program": "our DFT code", "energy_above_hull_meV_per_atom": 62, "magnetic_order": "antiferromagnetic"}, "run_times": {"this_property": ["Our DFT code, r²SCAN+rVV10 single point with density of states, 2 runs (16 atoms, 36 k-points, 392-point k-mesh for the density of states, spin-polarised): 2.2 to 3.2 min each on 16 vCPUs (Intel Xeon).", "Of these, the runs added for the analysis of the shells (methods run: r²SCAN+rVV10) used 51 vCPU-minutes.", "Of these, the runs added for the analysis of the band edges (methods run: r²SCAN+rVV10) used 35 vCPU-minutes.", "A calculation may also rest on runs that weren't added for it."]}}